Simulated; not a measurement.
{"property": "XPS core-level shifts at a defect", "host": "α-quartz SiO₂", "formula": "SiO2", "space_group": "P3_221", "defect": "C on a site of Si next to an interstitial H", "symbol": "C_Si–H_i(-1)", "charge": -1, "series": ["Core-level shifts of C in α-quartz SiO₂", "Core-level shifts of the host's atoms around a guest on a site of Si next to an interstitial H in α-quartz SiO₂"], "method": "Every value is calculated by DFT, and not measured, in the plane-wave PAW program VASP 6.6.1. The cell has 144 sites, on a lattice from r²SCAN in our DFT code, with one mean-value k-point, a cutoff of 410 eV and the PAW files C, H, O and Si_GW. The start is the lowest state of this charge in an earlier search of many sites, shapes and spins, in r²SCAN and HSE06. Its relaxation is in the meta-GGA r²SCAN, as a closed shell. That state's bonds, charges and core levels are used to choose at most three atoms, within 5.5 Å of the defect. On that structure, r²SCAN, the screened hybrid HSE06 and the GGA PBEsol give each one's binding energy as the difference of two total energies (ΔSCF), without and with a whole core hole. Its electron leaves the cell, the valence electrons relax, and the atoms and the other core electrons are held. The hole has no spin, and there is no spin–orbit coupling. Such an energy holds a constant of the PAW file, so only its shift is given, from a reference in the same supercell. Our own code aligns each cell with the perfect one by its far atoms' core levels, and takes out the potential of a charged defect's images, as Kumagai and Oba's point charges (Phys. Rev. B 89, 195205) in the crystal's calculated static permittivity. Bader charges are from critic2, with the smooth valence density summed in the whole density's basins, so they can differ from all-electron ones. The warm-ups start from neutral atoms' density, which in a charged cell draws a harmless warning from VASP's mixer (BRMIX).", "definitions": "A positive shift is to a higher binding energy. It's that between two peaks of one sample, with one Fermi level, in the limit of few defects. A defect that moves the Fermi level also moves all the peaks together, which isn't counted. A charged defect's own potential is counted, with no screening by free carriers or by a nearby defect of the other sign. The initial-state part is from the Kohn–Sham core level in the ground state, and the screening part is the rest, which is negative where the electrons screen the hole better than at the reference. The final state is the one that an SCF with a closed shell reached, and there are no satellites, widths or intensities. Few atoms lie beside a dilute defect, so a shift doesn't show that its peak could be seen. A small v is a vacancy.", "lab_check": "This method missed its lab check, whose mark was a mean miss of 25%. On 36 shifts of a host's atom with one or two known bonds changed, r²SCAN's mean miss was 0.63 eV, or 56% of the measured shifts' mean size (59% in HSE06 and 52% in PBEsol). Of the 34 that were measured at 0.3 eV or more, it gave 33 the right sign and 1 almost no shift, but it gave the smaller shift of Si–H in silicon the wrong sign. All are lines of O, C, Si, Ge or As, so no metal's line was checked, and none was measured at a lone defect in a bulk crystal. They are of the same bond at a surface, at an interface or in a film, where its strain, screening and charge differ. Our shift was too large in 13 of the 14 where our defect was charged (mostly O–H), and too small in 15 of the 22 where it was neutral. On 6 shifts between two forms of a guest, mostly in heavily doped or implanted samples, r²SCAN's mean miss was 2.55 eV (89%), with every sign right. Most of that miss is from two shifts in SiO₂ between forms of opposite charge, which it made about 2.5 times too large.", "known_error": "In our tests in r²SCAN, a cell about twice as large moved 35 shifts at 16 charged defects by a mean 0.02 eV (1.5% of their mean size) and at most 0.08, and 12 shifts at 6 neutral ones by a mean 0.04 eV (6%) and at most 0.15, at a deep defect in silicon. A cutoff of 600 eV with harder PAW files for the light elements moved 20 shifts by a mean 0.01 eV (0.7%). Like atoms' core levels in the perfect cells differ by up to 0.04 eV, and mostly by under 0.01, so a shift of under 0.1 eV means little. Searching 61 defects again, with three times the random moves, found a lower state at 7 of their 183 stable charges (4%).", "notes": ["H has no core level."], "lines": [{"line": "C 1s", "atom": "C1", "which": "the defect's own C", "neighbours_in_r²SCAN": "1 H at 1.09 Å and 3 O at 1.40 to 1.41 Å", "Bader_charge_in_r²SCAN_e": 1.48, "against": "the line of C_Si(0) in the same crystal", "shift_eV": {"r²SCAN": -3.92, "HSE06": -3.99, "PBEsol": -3.81}, "agreement_between_methods": "The three methods agree on the sign. They span 0.18 eV, or 5% of their mean size.", "parts_in_r²SCAN_eV": {"initial_state": -3.92, "screening": 0.0}, "alignment_and_images_included_in_r²SCAN_eV": -0.71, "reference_sites_in_r²SCAN": [{"neighbours": "4 O at 1.39 to 1.40 Å", "Bader_charge_e": 2.32}]}, {"line": "O 1s", "atom": "O5", "which": "the O whose bonds the defect changes most, or one of several such, which is on or near a site of its own, 1.4 Å from the nearest part of the defect", "neighbours_in_r²SCAN": "1 C at 1.41 Å and 1 Si at 1.63 Å", "Bader_charge_in_r²SCAN_e": -1.41, "against": "the line of O in the perfect crystal", "shift_eV": {"r²SCAN": -0.8, "HSE06": -0.78, "PBEsol": -0.75}, "agreement_between_methods": "The three methods agree on the sign. They span 0.05 eV, or 6% of their mean size.", "parts_in_r²SCAN_eV": {"initial_state": -0.55, "screening": -0.25}, "alignment_and_images_included_in_r²SCAN_eV": -0.75, "reference_sites_in_r²SCAN": [{"neighbours": "2 Si at 1.61 to 1.62 Å", "Bader_charge_e": -1.62}]}, {"line": "O 1s", "atom": "O6", "which": "of the O at and around the defect, the one with the largest initial-state shift, which is on or near a site of its own, 1.7 Å from the nearest part of the defect", "neighbours_in_r²SCAN": "1 Si at 1.55 Å", "Bader_charge_in_r²SCAN_e": -1.54, "against": "the line of O in the perfect crystal", "shift_eV": {"r²SCAN": -4.59, "HSE06": -4.63, "PBEsol": -4.43}, "agreement_between_methods": "The three methods agree on the sign. They span 0.20 eV, or 4% of their mean size.", "parts_in_r²SCAN_eV": {"initial_state": -3.98, "screening": -0.61}, "alignment_and_images_included_in_r²SCAN_eV": -0.75, "reference_sites_in_r²SCAN": [{"neighbours": "2 Si at 1.61 to 1.62 Å", "Bader_charge_e": -1.62}]}], "structure_in_r²SCAN": {"shape": "One C lies 0.42 Å from a 4-fold site of Si, with 1 H at 1.09 Å and 3 O at 1.40 to 1.41 Å. One H lies between the sites, with 1 C at 1.09 Å and 1 O at 1.66 Å. Those two atoms are 1.09 Å apart.", "largest_force_eV_per_Å": 0.03, "triplet_above_the_closed_shell_at_this_structure_and_k_point_eV": 5.29, "nearest_and_most_shifted_atoms": {"columns": "atom, x, y and z (Å from the defect's middle), Bader charge (e), and initial-state shift (eV; C 1s, O 1s and Si 2p) from its own site in the perfect crystal, or for one of the defect's own atoms from its reference", "rows": ["C1 -0.317 -0.210 0.392 +1.48 -3.92", "H2 0.317 0.211 -0.392 +0.32 –", "O3 -1.218 0.727 0.911 -1.41 -0.67", "O4 0.494 -0.660 1.456 -1.42 -0.65", "O5 -1.075 -1.273 -0.145 -1.41 -0.55", "O6 1.178 0.468 -1.782 -1.54 -3.98", "Si7 1.460 1.985 -1.910 +3.19 -2.38", "Si8 -1.113 2.029 1.869 +3.23 -0.63", "Si9 1.228 -2.022 1.907 +3.23 -0.63", "Si10 -1.068 -2.149 -1.524 +3.22 -0.57", "O11 1.385 2.965 -0.562 -1.62 -1.29", "O12 0.362 -2.332 -2.239 -1.61 -0.79", "O13 -2.135 -1.817 2.624 -1.62 -0.70", "O14 0.347 2.303 2.505 -1.62 -0.63", "O15 1.398 -3.080 0.697 -1.62 -0.54", "O16 -2.031 1.822 -2.358 -1.62 -0.77", "O17 0.419 2.721 -2.974 -1.62 -1.38", "O18 2.988 2.292 -2.418 -1.63 -1.41", "Si19 -1.023 2.312 -3.539 +3.23 -0.87", "O20 0.890 -0.706 -4.346 -1.62 -0.95", "Si21 3.975 2.415 -3.649 +3.23 -0.88"]}, "references": {"C_Si(0)": "One C lies on a 4-fold site of Si, with 4 O at 1.39 to 1.40 Å."}, "primitive_cell_Å": ["4.9192 0.0000 0.0000", "-2.4596 4.2602 0.0000", "0.0000 0.0000 5.4160"], "supercell_matrix": [[-2, 1, 0], [-2, -3, 0], [2, 1, 2]], "nearest_image_Å": 13}, "run_times": ["r²SCAN relaxation in VASP, with core levels and a triplet's single point, 2 runs (144 to 145 atoms): 675 to 1,156 s each on 16 vCPUs (AMD EPYC).", "r²SCAN relaxation of the perfect cell in VASP, with core levels and Bader charges (144 atoms): 271 s on 16 vCPUs (Intel Xeon).", "r²SCAN single point in VASP, and its Bader charges in critic2, 3 runs (144 to 145 atoms): 191 to 233 s each on 16 vCPUs (AMD EPYC).", "r²SCAN single points without a core hole and with each, in VASP, from a semilocal warm-up, 3 runs (144 to 145 atoms): 248 to 854 s each on 16 vCPUs (AMD EPYC).", "HSE06 single point without a core hole, in VASP, from a semilocal warm-up, 3 runs (144 to 145 atoms): 511 to 608 s each on 16 vCPUs (AMD EPYC).", "HSE06 single point with a core hole, in VASP, from a semilocal warm-up, 5 runs (144 to 145 atoms): 542 to 1,044 s each on 16 vCPUs (AMD EPYC, Intel Xeon).", "PBEsol single points without a core hole and with each, in VASP, from a semilocal warm-up, 3 runs (144 to 145 atoms): 157 to 430 s each on 16 vCPUs (AMD EPYC).", "PBEsol single point without a core hole, in VASP, from a semilocal warm-up (144 atoms): 74 s on 16 vCPUs (Intel Xeon)."]}